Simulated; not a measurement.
{"formula": "Nb2CoAl3", "space_group": "P6_3/mmc", "property": "Bader charges", "method": {"name": "r²SCAN, with Bader's analysis of the density", "program": "our DFT code", "known_error": "In our tests on over 100 crystals, our DFT code's and VASP's mean charges of an element differed by 0.01 e in the median, and by about 0.3 e at most, in perchlorates, where our DFT code's match a calculation with all the electrons."}, "notes": ["A Bader charge is not an oxidation state: in a salt it's usually smaller, and in an alloy it also counts how the atoms share the space.", "Our own script averages the atoms' charges, and gives any maximum of the density on a bond between two like atoms of a non-metal or metalloid to those atoms.", "Electrons between the atoms, as in an electride, count as an atom's unless the density has a maximum there.", "The remaining notes are on the crystal's structure and ground state.", "r²SCAN can give a metal moments that are too large, or that the real one lacks, and can choose the wrong order."], "caution": "The crystal's structure or ground state is in some doubt; see the notes after the results.", "structure": {"cell": {"a": 5.117, "c": 7.821}, "sites": [["Nb", "4f", "1/3", "2/3", 0.0695], ["Co", "2a", 0, 0, 0], ["Al", "6h", 0.833, 0.666, 0.25]], "relaxed_in": "r²SCAN", "starting_structure": "a calculated one from the Open Quantum Materials Database"}, "values": {"mean_charges_e": {"Nb": 0.46, "Co": -2.86, "Al": 0.65}, "mean_basin_volumes_Å3": {"Nb": 17.0, "Co": 22.3, "Al": 10.8}}, "ground_state": {"method": "r²SCAN", "program": "our DFT code", "energy_above_hull_meV_per_atom": 0, "magnetic_order": "antiferromagnetic", "kind_of_order_is_decided_in_this_method": false}, "notes_on_the_results": {"notes": ["The remaining notes are on the crystal's structure and ground state.", "The magnetic order is undecided, since the lowest states are too close to rank with confidence."]}, "run_times": {"this_property": ["Our DFT code, r²SCAN single point with Bader charges (12 atoms, 700 k-points, spin-polarised): 60 s on 16 vCPUs (AMD EPYC)."]}}